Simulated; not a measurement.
{"formula": "WPdB", "space_group": "Cmcm", "property": "relaxed structure and formation energy", "method": {"name": "r²SCAN", "program": "our DFT code", "known_error": "On alloys and other crystals with few anions or none in our tests, it missed measured formation enthalpies by 0.05 eV per atom and volumes by 1.5% on average. Its competing phases and elements may have used any of our builds. Put on one zero, their energies agreed within 0.13 meV per atom in nine of ten, but about one magnetic run in fifty ended in another state."}, "notes": ["A learned potential took the relaxation's first steps, and DFT finished it. No distortion of lower symmetry was looked for, except any that an order of spins or orbitals brings, so the crystal may be unstable against one.", "The values with spin–orbit coupling rest on a further run, with no atom moved. All the others leave it out. In our tests on six compounds, our DFT code and VASP differed by 0.01 eV per atom on average in the coupling's effect on the formation energy.", "The hull is built from a list of measured and predicted phases of these elements, in the same method. Most of those were relaxed by a learned potential and then loosely by DFT, which in a few left the potential's cell as it was.", "In our tests the cohesive energies of 22 transition metals missed by 0.4 eV per atom on average, and a compound carries its elements' errors in proportion.", "The states at the Fermi level are averaged over about 0.1 eV.", "Our list of phases has no other structure of this formula, so none was compared."], "values": {"formation_energy_eV_per_atom": -0.227, "energy_above_hull_meV_per_atom": 68, "cohesive_energy_eV_per_atom": 6.31, "band_gap_eV": 0.0, "states_at_fermi_level_per_eV_per_atom": 0.38, "unenhanced_sommerfeld_coefficient_mJ_per_K2_per_mol_of_atoms": 0.89, "density_g_per_cm3": 14.07, "volume_Å3_per_atom": 11.85, "magnetic_order": "none", "formation_energy_with_spin_orbit_eV_per_atom": -0.213, "band_gap_with_spin_orbit_eV": 0.0, "states_at_fermi_level_with_spin_orbit_per_eV_per_atom": 0.35, "dimensions_of_bonding": 3, "is_polar": false, "nearest_neighbours_Å": {"B–B": 1.8, "Pd–B": 2.27, "W–B": 2.3}, "neighbours": {"W": "6 B (2 at 2.30 and 4 at 2.37 Å), 5 Pd (4 at 2.76 and 1 at 3.05 Å) and 6 W (2 at 2.79, 2 at 3.11 and 2 at 3.30 Å)", "Pd": "1 B at 2.27 Å, 4 Pd at 2.71 Å and 5 W (4 at 2.76 and 1 at 3.05 Å)", "B": "2 B at 1.80 Å (120° apart), 1 Pd at 2.27 Å and 6 W (2 at 2.30 and 4 at 2.37 Å)"}, "lowest_mixture_of_other_formulas": [{"formula": "Pd5B", "space_group": "P2_1/c", "share_of_atoms": 0.4, "formation_energy_eV_per_atom": -0.226, "structure_is_from": "the Materials Project"}, {"formula": "WB", "space_group": "I4_1/amd", "share_of_atoms": 0.4, "formation_energy_eV_per_atom": -0.379, "structure_is_from": "the Materials Project"}, {"formula": "W2B", "space_group": "I4/mcm", "share_of_atoms": 0.2, "formation_energy_eV_per_atom": -0.266, "structure_is_from": "the Materials Project"}], "energy_above_that_mixture_meV_per_atom": 68}, "structure": {"cell": {"a": 3.296, "b": 13.862, "c": 3.111}, "sites": [["W", "4c", 0, 0.0835, 0.25], ["Pd", "4c", 0, 0.3034, 0.25], ["B", "4c", 0, 0.4673, 0.25]], "relaxed_in": "r²SCAN", "before_relaxation": {"source": "a calculated one, made by putting other elements into a structure from the Materials Project or the Crystallography Open Database and relaxing it with the learned potential PET-OMat", "space_group": "Cmcm", "cell": {"a": 3.283, "b": 14.159, "c": 3.111}, "sites": [["W", "4c", 0, 0.0835, 0.25], ["Pd", "4c", 0, 0.3032, 0.25], ["B", "4c", 0, 0.4674, 0.25]]}}, "notes_on_the_results": {"notes": ["The formation energy is relative to bcc W, fcc Pd (ferromagnetic in r²SCAN, unlike the real metal; the moments lower that metal by about 10 meV per Pd atom) and α-rhombohedral B.", "No lower state came from starting with parallel spins."]}, "run_times": {"relaxation_and_ground_state": ["Our DFT code, r²SCAN single point, 5 runs (6 atoms): from 7 s (432 k-points, light settings) to 13 s (1,200 k-points) on 4 vCPUs (AMD EPYC), summing to 50 s.", "Our DFT code, r²SCAN relaxation (6 atoms, 560 k-points, 6 steps): 18 s on 4 vCPUs (AMD EPYC).", "Our DFT code, r²SCAN relaxation (6 atoms, 1,200 k-points, 4 steps): 9 s on 16 vCPUs (AMD EPYC).", "Our DFT code, r²SCAN single point with band energies (6 atoms, 576 k-points, bands at 484 k-points): 9 s on 16 vCPUs (AMD EPYC).", "Our DFT code, r²SCAN single point with density of states (6 atoms, 324 k-points, 2,592-point k-mesh for the density of states): 16 s on 4 vCPUs (AMD EPYC).", "Our DFT code, r²SCAN+SOC single point with density of states (6 atoms, 324 k-points, 2,592-point k-mesh for the density of states): 19 s on 16 vCPUs (AMD EPYC).", "Together these used 15 vCPU-minutes."]}}